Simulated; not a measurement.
{"material": "amorphous SiO₂/largely crystalline HfO₂ with an oxide layer of 50% Al and 50% Dy, at 3.6×10¹⁴ cations/cm²", "family": "thinner and thicker dipole layers between amorphous silica and largely crystalline hafnia", "design": {"dopant": "Al", "codopant": "Dy", "share": 50, "cations": 4}, "added_cations_1e14_per_cm2": {"Al": 1.81, "Dy": 1.81}, "method": "Learned potentials made this structure. NEP89 quenched the two films, and PET-MAD relaxed them, and then, with every mass set to 25 u, melted the middle of the stack at 5000 K, held it at 3200 K for 4.5 ps, cooled it to 1400 K in 9 ps and then to 100 K, and relaxed it. r²SCAN in our DFT code at 500 eV (PAW, Γ point, dipole correction) then relaxed it for up to 12 steps, towards 0.12 eV/Å. Atoms tagged 0 stayed where the potentials put them, and those tagged 2 moved as one body. The undoped stacks' and crystalline oxides' values were calculated beforehand in our DFT code, with the same PAW files. A threshold shift is the vacuum step of a blank, which is the same stack with a layer of HfO₂, less this stack's. The learned potential is poor for open 4f shells, so it melted Y in place of Dy, and only the DFT relaxation tells the two apart. There Dy is trivalent, with its 4f electrons held in the core, so their levels are left out of the gap. The blank's layer has as many cations as this one. What HSE06 adds to the blank is taken from a blank with eight. No cell was tested for whether bonds still join the silica to the hafnia.", "check_against_measurements": "At this dose the method failed its check. With La, Al and Y, mean shifts from the blank were 0.165 V off, where predicting no shift gives 0.166, though the three came out in the measured order. From the stack with no layer, which wasn't the check's zero, they were 0.05 V off. The measured values were interpolated or scaled from other doses, and the other elements and quantities are unchecked at this one. Measured with Al alone, in other stacks: +40 mV for each 10¹⁴/cm² (Suarez-Segovia et al., IEEE Electron Device Letters), and +0.12 V for 0.56 nm of its oxide (Zheng et al., IEEE Transactions on Electron Devices, 2022). Measured with Dy alone, in other stacks: about −0.25 V from a 1 nm cap, of which an unknown share reached the interface (Van Elshocht et al., Journal of Vacuum Science and Technology B 27, 209, 2009).", "limits": "There is no silicon channel, gate metal or fixed charge, and the layer was put at the interface by hand. The potentials have no explicit long-range electrostatics. PET-MAD's energies favour large dipoles more than r²SCAN's do, so it probably exaggerates differences between layers. The slab's free faces can set its gap. The melt's height is fixed by an assumed volume for each oxide, which the added thickness mostly repeats.", "note": "This is one small glass. Its step scatters from glass to glass by 0.6 to 1.2 V, depending on the layer, so only the mean of many is a prediction. A state's shares are as our DFT code divides it among the atoms, and another division would give other shares.", "caution": "Some of these results are doubtful; see the notes after them.", "zero_of_the_shifts": "The blank only adds HfO₂ to HfO₂, which should shift nothing, yet its vacuum step lies 0.21 ± 0.05 V from that of the stack with no layer, for an unknown cause. So the zero of these shifts is unsure by about that much, and those from the blank were mostly more negative than the measured ones. This layer's mean shift is negative from the blank and positive from the stack with no layer, so the calculation doesn't show which way it moves a threshold.", "threshold_shift_of_all_cells_V": {"mean": -0.112, "standard_error": 0.088, "cells": 124, "mean_from_the_stack_with_no_layer": 0.103}, "r2SCAN": {"vacuum_step_hafnia_less_silica_eV": -0.24, "slab_gap_eV": 3.158, "highest_filled_state_shares": {"Si": 0.0, "O": 0.96, "Hf": 0.04, "Al": 0.0, "Dy": 0.0}, "lowest_empty_state_shares": {"Si": 0.02, "O": 0.45, "Hf": 0.5, "Al": 0.0, "Dy": 0.03}, "threshold_shift_V": -1.415, "largest_force_left_eV_per_angstrom": 0.108, "dopants": {"Al": {"effective_coordination_number": 3.91, "oxygen_bond_angstrom": 1.748, "share_of_its_oxygens_on_Si": 0.75, "share_of_its_oxygens_on_Hf": 0.62}, "Dy": {"effective_coordination_number": 4.69, "oxygen_bond_angstrom": 2.205, "share_of_its_oxygens_on_Si": 0.27, "share_of_its_oxygens_on_Hf": 0.82}}, "Si_O_Si_bridges": 39, "oxygens_on_one_Si": 18, "O_O_bonds": 0}, "structure_from_the_learned_potentials": {"cell_angstrom": [10.5, 10.5, 28.0], "elements": "Si O O Si O O Si O O O O O O O O O O O Si Si O Si O O O O Si Si O O Si O O Si Si O Si O Si Si O O O O Si Si O O O O O O O Si Si O O O Si Si Si O O Si O O O Si O O O Si O O O O Hf O O O O Hf O O O O Hf O O O O O O Hf O Hf O O Hf O O O O Hf Hf Hf Hf Hf O Hf Hf Hf Hf O Hf Hf Hf O Hf O O O O Hf O Hf O O O O O O O O O O Hf O O Hf O Hf O O O Al O O O O O Dy Al Dy", "tags": "0010011010001101100100001001101110110010011110000110110111001001011101011112112111121122221212222122122211212111212211221112211122121222112221121111111111", "positions_angstrom": [[9.808, 4.388, 6.19], [6.827, 3.411, 7.984], [9.675, 3.147, 10.112], [0.954, 9.727, 6.638], [6.502, 7.398, 5.642], [4.969, 6.886, 10.03], [3.003, 4.509, 9.384], [2.878, 5.903, 8.546], [8.596, 7.47, 9.982], [0.759, 0.532, 5.652], [5.803, 4.938, 6.194], [9.678, 7.114, 7.646], [10.204, 3.753, 15.51], [6.244, 4.631, 13.827], [9.866, 4.404, 7.805], [3.043, 8.395, 9.394], [9.399, 9.685, 12.309], [4.779, 7.23, 7.479], [6.358, 0.833, 6.626], [8.579, 0.052, 11.236], [8.28, 4.0, 5.796], [10.03, 7.358, 6.082], [0.396, 3.266, 5.697], [7.738, 0.859, 7.524], [6.106, 4.431, 10.607], [0.888, 8.255, 5.956], [6.811, 3.658, 6.388], [10.074, 7.068, 10.547], [1.898, 10.172, 11.313], [4.859, 0.7, 7.342], [0.039, 4.203, 9.242], [2.497, 7.726, 11.923], [8.56, 3.351, 17.83], [3.263, 0.778, 7.776], [5.808, 3.428, 9.336], [3.363, 4.861, 10.93], [3.914, 7.117, 8.822], [10.159, 9.804, 7.66], [4.294, 1.107, 10.518], [6.037, 6.415, 6.837], [4.265, 3.652, 8.803], [3.547, 8.44, 14.661], [5.651, 1.942, 10.123], [1.594, 3.738, 9.215], [5.829, 9.48, 11.907], [0.844, 1.93, 6.502], [7.196, 6.24, 7.996], [6.655, 10.052, 5.645], [10.175, 5.834, 5.516], [3.418, 1.779, 11.716], [0.02, 5.611, 10.056], [2.39, 1.992, 7.065], [0.596, 8.232, 10.189], [2.01, 1.035, 12.207], [7.415, 8.677, 6.039], [9.898, 6.907, 12.16], [0.669, 1.932, 11.913], [3.226, 0.987, 9.34], [9.21, 0.554, 8.171], [8.287, 7.394, 8.414], [9.743, 2.646, 11.647], [6.299, 2.237, 5.781], [8.869, 8.301, 5.394], [2.08, 8.685, 10.679], [10.222, 1.77, 7.702], [1.488, 0.619, 16.571], [8.469, 1.582, 11.903], [7.106, 5.708, 14.789], [7.6, 8.695, 7.681], [9.153, 0.318, 9.766], [2.43, 9.941, 7.306], [0.986, 4.658, 15.371], [6.016, 2.394, 18.464], [6.026, 6.836, 15.104], [1.053, 8.154, 17.97], [6.326, 8.933, 22.594], [4.941, 5.802, 11.612], [7.95, 7.511, 17.669], [2.827, 8.935, 22.596], [1.334, 5.715, 16.504], [9.931, 5.485, 18.859], [7.395, 9.343, 17.104], [4.725, 4.85, 16.611], [4.572, 6.53, 20.592], [0.853, 5.535, 13.971], [0.501, 8.24, 14.397], [4.57, 2.532, 22.168], [9.824, 6.494, 22.553], [1.074, 9.254, 20.783], [2.824, 3.68, 22.606], [3.716, 5.804, 13.47], [6.321, 1.239, 22.539], [3.666, 2.317, 17.254], [2.824, 10.37, 21.063], [1.066, 1.284, 20.583], [6.326, 10.37, 21.066], [4.57, 1.279, 20.582], [9.754, 0.146, 18.952], [9.825, 10.374, 21.069], [9.826, 8.937, 22.601], [9.397, 3.882, 12.595], [4.575, 9.252, 20.777], [8.074, 1.283, 20.587], [4.576, 7.786, 22.173], [1.018, 10.101, 18.203], [7.935, 1.584, 18.541], [1.071, 2.532, 22.173], [2.215, 7.333, 13.802], [6.319, 3.681, 22.596], [1.228, 6.272, 18.439], [8.015, 5.66, 18.232], [4.331, 4.427, 14.8], [8.077, 7.786, 22.173], [7.162, 9.821, 11.072], [6.322, 5.12, 21.072], [2.823, 5.121, 21.078], [4.6, 3.935, 18.332], [7.719, 2.46, 14.98], [1.075, 7.788, 22.178], [9.822, 1.241, 22.543], [5.673, 7.958, 12.476], [2.3, 3.698, 15.123], [2.811, 10.331, 18.968], [9.824, 5.124, 21.079], [8.077, 6.532, 20.591], [9.216, 8.348, 13.742], [5.505, 9.656, 16.436], [2.162, 0.855, 13.789], [8.075, 4.006, 20.786], [8.078, 9.255, 20.78], [7.735, 5.042, 16.143], [2.824, 6.493, 22.549], [6.627, 10.296, 18.843], [2.82, 1.239, 22.534], [1.073, 4.007, 20.791], [6.327, 6.49, 22.543], [5.489, 8.701, 14.645], [8.245, 0.57, 16.888], [4.569, 4.003, 20.781], [8.072, 2.534, 22.173], [9.821, 3.683, 22.605], [2.685, 1.738, 15.507], [6.251, 5.085, 18.925], [1.07, 6.535, 20.595], [8.446, 6.264, 13.996], [8.606, 3.407, 16.083], [4.674, 10.09, 10.963], [2.867, 5.068, 18.903], [5.874, 10.345, 13.32], [7.777, 8.917, 15.007], [4.542, 2.462, 14.525], [4.671, 0.599, 18.229], [9.794, 5.428, 13.14], [6.507, 2.135, 13.477]]}, "structure_after_r2SCAN": {"cell_angstrom": [10.5, 10.5, 28.0], "elements": "Si O O Si O O Si O O O O O O O O O O O Si Si O Si O O O O Si Si O O Si O O Si Si O Si O Si Si O O O O Si Si O O O O O O O Si Si O O O Si Si Si O O Si O O O Si O O O Si O O O O Hf O O O O Hf O O O O Hf O O O O O O Hf O Hf O O Hf O O O O Hf Hf Hf Hf Hf O Hf Hf Hf Hf O Hf Hf Hf O Hf O O O O Hf O Hf O O O O O O O O O O Hf O O Hf O Hf O O O Al O O O O O Dy Al Dy", "tags": "0010011010001101100100001001101110110010011110000110110111001001011101011112112111121122221212222122122211212111212211221112211122121222112221121111111111", "positions_angstrom": [[9.808, 4.388, 6.19], [6.827, 3.411, 7.984], [9.75, 3.054, 10.11], [0.954, 9.727, 6.638], [6.502, 7.398, 5.642], [4.996, 6.856, 9.987], [3.007, 4.508, 9.384], [2.878, 5.903, 8.546], [8.659, 7.43, 9.976], [0.759, 0.532, 5.652], [5.803, 4.938, 6.194], [9.678, 7.114, 7.646], [10.571, 3.631, 15.426], [6.644, 4.344, 13.946], [9.866, 4.404, 7.805], [3.089, 8.402, 9.413], [9.52, 9.525, 12.247], [4.779, 7.23, 7.479], [6.358, 0.833, 6.626], [8.681, -0.074, 11.223], [8.28, 4.0, 5.796], [10.03, 7.358, 6.082], [0.396, 3.266, 5.697], [7.738, 0.859, 7.524], [6.126, 4.397, 10.592], [0.888, 8.255, 5.956], [6.811, 3.658, 6.388], [10.128, 6.981, 10.544], [1.983, 10.095, 11.343], [4.859, 0.7, 7.342], [0.064, 4.136, 9.222], [2.69, 7.649, 11.964], [9.171, 2.954, 17.796], [3.263, 0.778, 7.776], [5.807, 3.402, 9.329], [3.355, 4.874, 10.924], [3.914, 7.117, 8.822], [10.159, 9.804, 7.66], [4.363, 1.06, 10.526], [6.037, 6.415, 6.837], [4.265, 3.652, 8.803], [3.861, 8.266, 14.712], [5.688, 1.902, 10.065], [1.623, 3.699, 9.17], [5.95, 9.396, 11.937], [0.844, 1.93, 6.502], [7.196, 6.24, 7.996], [6.655, 10.052, 5.645], [10.175, 5.834, 5.516], [3.465, 1.77, 11.677], [0.053, 5.537, 10.024], [2.39, 1.992, 7.065], [0.697, 8.122, 10.254], [2.123, 0.965, 12.219], [7.415, 8.677, 6.039], [9.994, 6.744, 12.149], [0.771, 1.837, 11.929], [3.286, 0.904, 9.347], [9.21, 0.554, 8.171], [8.287, 7.394, 8.414], [9.854, 2.54, 11.642], [6.299, 2.237, 5.781], [8.869, 8.301, 5.394], [2.171, 8.606, 10.745], [10.222, 1.77, 7.702], [2.062, 0.247, 16.548], [8.604, 1.452, 11.91], [7.468, 5.455, 14.89], [7.6, 8.695, 7.681], [9.207, 0.276, 9.752], [2.43, 9.941, 7.306], [1.403, 4.448, 15.238], [6.638, 1.99, 18.357], [6.376, 6.598, 15.135], [1.707, 7.735, 17.938], [6.971, 8.423, 22.505], [4.984, 5.777, 11.572], [8.55, 7.165, 17.598], [3.472, 8.426, 22.507], [1.901, 5.518, 16.312], [10.582, 5.058, 18.748], [7.894, 8.968, 17.057], [5.21, 4.543, 16.554], [5.217, 6.02, 20.502], [1.196, 5.324, 13.837], [0.783, 8.061, 14.373], [5.215, 2.022, 22.079], [10.469, 5.984, 22.464], [1.719, 8.745, 20.694], [3.469, 3.171, 22.516], [4.029, 5.649, 13.494], [6.966, 0.729, 22.45], [4.222, 1.987, 17.197], [3.469, 9.86, 20.973], [1.711, 0.774, 20.494], [6.971, 9.86, 20.977], [5.215, 0.77, 20.493], [10.367, -0.313, 18.882], [10.47, 9.864, 20.98], [10.471, 8.428, 22.511], [9.518, 3.762, 12.604], [5.22, 8.743, 20.688], [8.719, 0.773, 20.497], [5.221, 7.276, 22.083], [1.643, 9.685, 18.162], [8.563, 1.168, 18.47], [1.716, 2.022, 22.084], [2.519, 7.171, 13.86], [6.964, 3.171, 22.506], [1.864, 5.852, 18.354], [8.639, 5.346, 18.255], [4.694, 4.202, 14.775], [8.722, 7.276, 22.084], [7.246, 9.743, 11.038], [6.967, 4.611, 20.982], [3.468, 4.612, 20.989], [5.224, 3.553, 18.246], [8.161, 2.099, 15.063], [1.72, 7.278, 22.088], [10.467, 0.732, 22.454], [5.804, 7.841, 12.426], [2.67, 3.417, 15.063], [3.449, 9.866, 18.895], [10.469, 4.614, 20.99], [8.722, 6.022, 20.501], [9.504, 8.172, 13.702], [5.954, 9.364, 16.442], [2.354, 0.74, 13.777], [8.72, 3.496, 20.696], [8.723, 8.745, 20.691], [8.135, 4.734, 16.194], [3.469, 5.983, 22.46], [7.218, 9.882, 18.782], [3.465, 0.729, 22.444], [1.718, 3.498, 20.702], [6.972, 5.981, 22.454], [5.823, 8.465, 14.669], [8.858, 0.116, 16.832], [5.214, 3.494, 20.691], [8.717, 2.025, 22.083], [10.466, 3.173, 22.516], [3.136, 1.468, 15.486], [6.882, 4.659, 18.851], [1.715, 6.025, 20.506], [8.787, 6.082, 14.115], [9.041, 3.138, 16.076], [4.769, 10.08, 11.071], [3.473, 4.618, 18.81], [6.123, 10.171, 13.38], [8.063, 8.667, 14.936], [4.901, 2.233, 14.469], [5.249, 0.243, 18.166], [10.055, 5.266, 13.164], [6.893, 1.945, 13.574]]}, "notes_on_the_results": {"known_limit": "Where our DFT code holds a lanthanide's 4f shell in the core, it uses pslibrary's PAW files with an added f projector. That projector was set by agreement with VASP, so a repeat in VASP isn't wholly independent. "}, "run_times": ["melt and quench of 2 cells with the learned potential PET-MAD, 64 runs (154 atoms): 1,965 to 4,939 s each on 4 vCPUs (AMD EPYC, Intel Xeon).", "r²SCAN relaxation in our DFT code, 126 runs (154 atoms): 100 to 594 s each on 16 vCPUs (AMD EPYC, Intel Xeon).", "HSE06 single point in our DFT code, 4 runs (154 atoms): 413 to 609 s each on 16 vCPUs (AMD EPYC)."]}